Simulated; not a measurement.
{"property": "binding of a point defect to a dislocation", "host": "ZnTe", "host_structure": "zinc-blende", "dislocation": "perfect screw dislocation", "burgers_vector": "1/2⟨110⟩, 4.32 Å long", "line": "⟨110⟩", "form": "another bonding, which relaxed from the start 'glide set, reconstructed with a double period'", "defect": "Mg in place of Zn", "series": ["Substitutes for Zn, and its vacancy, at the perfect screw dislocation (glide set) in ZnTe, by defect", "Mg in place of Zn at the dislocations of ZnTe, by dislocation"], "definition": "The defect's energy in the perfect crystal less that at its best place found at the core, each over the same cell without it, so that a positive value means attraction. The defect is defined by the atoms added and removed, and may take any shape. The main value has the Fermi level at the middle of each method's own gap, and on each side the charge that HSE06 makes stable there, among those found. The cores' own bands keep their filling.", "cell": "A periodic cell of 576 atoms, 17.3 Å long along the line, has two straight dislocations of opposite sign. Each lies 21 Å from the nearest other, and the cell was strained to cancel its mean stress, except along the line. They were begun undissociated, and the cell is too small for widely split partials. One dislocation takes the defect.", "method": "Plane-wave PAW DFT in our DFT code, at 0 K, with no vibrations or spin–orbit coupling. Every run has a cutoff of 330 eV (the middle of its fade, and below the program's default for many elements), with our DFT code's larger frozen core for Te, and Gaussian smearing of 0.01 eV. r²SCAN relaxed the structures, at its own lattice. The values in HSE06 and a dielectric-dependent r²SCAN hybrid (12.7% exact exchange, which is 1/ε∞ in r²SCAN) are single points on those. Each supercell's energy follows our DFT code's search for lower electronic states, magnetic ones included. The reference is a perfect supercell of 576 atoms with the same length along the line. Forces are under 0.02 eV/Å, at the k-point (¼, ¼, ¼). Charged cells have Kumagai and Oba's correction, with r²SCAN's static permittivity (a mean of 10.5), and the two cells are aligned by the potential at the atoms farthest from the cores. A charge counts only where our own test finds its carriers bound to the defect, and not spread through the cell or along a core. A carrier that only a hybrid's own relaxation would trap is missed.", "search": "At the core the learned potential PET-MAD made 56 relaxations, from unlike sites and from random leaps. At each charge of the main search another learned potential relaxed 36 starts. DFT relaxed 19 structures: the lowest of those and some sites picked for their strain or bonding, and at other charges its own lowest and some with a bond opened. The perfect crystal was searched likewise, with 4 in DFT.", "known_errors": "This kind of calculation missed its small check against measurements. In Si, r²SCAN binds neutral O 44% and neutral B 90% more strongly than measured, and neutral Au 53% more weakly, though measurements average over sites. A weaker check of sites, mostly against images of nitride alloys, passed with 9 of 10: in eight cases in GaN, AlN and diamond (four from one experiment) r²SCAN puts the solute on the observed side of the core, as its size alone would, and in GaN it picks the dislocation that gathers more Al, but not the one that gathers more Mg. Binding energies in other hosts, and the charge levels, are unchecked. In 15 repeats, a cell with 1.8 times the atoms changed r²SCAN's binding by 0.025 eV (3%) on average, and by up to 0.08 eV (20%) for a charged dopant in GaAs. In 5, a longer line changed it by 0.016 eV (1%) on average. In 29 random cases, two searches from different seeds, one twice as wide and neither with exchanges of atoms, gave main values within 0.05 eV in 25. For a vacancy and an interstitial in SiC they differed by 0.6 and 0.7 eV (19 and 66%). In 6 cases the energy at some charge differed by over 0.1 eV, so the other charges and the levels are less sure. On 67 bindings in 14 semiconductors, r²SCAN in VASP differed by 0.024 eV (2%) on average, and at most by 0.18 eV (43%), for Cu in InP. That leaves out five in which VASP ended in another spin state, and those in which it gave no value. In 58 tests of r²SCAN, PBEsol and RPBE on small cells, these settings gave forces within 0.5% of those at 600 eV with the default cores.", "charge": {"at_the_core": 0, "in_the_perfect_crystal": 0}, "binding_energy_eV": {"r²SCAN": 0.25, "HSE06": 0.26, "dielectric-dependent r²SCAN hybrid": 0.24}, "agreement": "All find attraction. They span 0.02 eV, or 8% of their mean size.", "by_charge": {"+2": {"r²SCAN at the core": "4 Te at 2.80–2.88 Å, 0.0 μB, but not stable while the clean core is neutral, so the core itself may hold these carriers", "r²SCAN in the perfect crystal": "leaves holes in a band"}, "+1": {"r²SCAN at the core": "4 Te at 2.77–2.90 Å, 1.0 μB, but not stable while the clean core is neutral, so the core itself may hold these carriers", "r²SCAN in the perfect crystal": "not calculated"}, "0": {"r²SCAN at the core": "4 Te at 2.78–2.93 Å, 0.0 μB", "r²SCAN in the perfect crystal": "4 Te at 2.76 Å, 0.0 μB", "binding_eV": {"r²SCAN": 0.25, "HSE06": 0.26}}, "−2": {"r²SCAN at the core": "leaves electrons in a band", "r²SCAN in the perfect crystal": "leaves electrons in a band"}}, "charge_levels": {"about": "Transitions between the charges that count, in eV above the perfect crystal's valence edge, so with no shallow, hydrogen-like ones. HSE06 has only the charges that r²SCAN makes stable, or nearly so, in or near its gap, at the core or in the crystal. The core's are given only within the window in which the clean core stays neutral, as judged by the clean array's bands and by opening or forming a bond to trap two carriers, with like trials of one. Here it's narrowed by a deeper trap, which separate runs found by relaxing a guest's charged form without the guest.", "r²SCAN": {"crystal's_gap": 1.8, "in_the_perfect_crystal": "none found", "window": [0.12, 1.45], "at_the_core": "none found", "binding_eV_with_the_Fermi_level_at_the_window's_ends": [0.25, 0.25]}, "HSE06": {"crystal's_gap": 2.24, "in_the_perfect_crystal": "none found", "window": [0.3, 1.84], "at_the_core": "none found", "binding_eV_with_the_Fermi_level_at_the_window's_ends": [0.26, 0.26]}}, "by_place": {"about": "r²SCAN's binding at each unlike place that it relaxed, with the charge 0 there and in the perfect crystal.", "columns": ["x from the core's middle (Å)", "y", "the clean site's volume (% over the crystal's)", "nearest atoms", "binding (eV)"], "rows": [[2.8, 0.1, 0.4, "4 Te at 2.78–2.93 Å", 0.25], [1.5, 3.6, 2.0, "4 Te at 2.72–2.86 Å", 0.16], [-3.2, -3.3, 2.9, "4 Te at 2.73–2.82 Å", 0.1], [-0.7, 0.3, 12.7, "4 Te at 2.67–2.97 Å", 0.08], [-2.3, 3.8, -1.7, "4 Te at 2.75–2.79 Å", 0.04], [10.6, -10.4, 0.2, "4 Te at 2.76 Å", 0.01, "between the dislocations"]]}, "structures_in_r²SCAN": {"about": "Of the main states. Atoms are given in Å from the guest, with z along the line, and at the core y normal to {111}. The crystal's nearest neighbours are 2.65 Å apart. A Löwdin charge depends on its basis, and suits only a comparison of the two places.", "clean_core": {"period_ang": 4.32, "in_8.65_ang_of_line": {"rings_of_3_4_5_or_7_atoms": {}, "atoms_without_their_four_usual_neighbours": {"Te bonded to 3 Zn": 2, "Zn bonded to 3 Te": 2}}, "shortest_and_longest_bonds_ang": {"Zn–Te": [2.5, 2.8]}, "least_and_greatest_bond_angle_deg": [86, 134]}, "at_the_core": {"ang_from_the_core's_middle": 2.8, "clean_site's_Voronoi_volume_percent_over_the_crystal's": 0.4, "clean_site's_neighbours": {"Te": 4}, "electron's_potential_energy_at_the_clean_site_over_the_far_atoms'_eV": 0.14, "nearest_atoms": "4 Te at 2.78–2.93 Å", "ang_off_its_site": 0.18, "host_atoms_that_moved_over_0.3_bonds": 0, "Lowdin_charge_e": 1.37, "moment_added_to_the_cell_muB": 0.0, "atoms": ["Mg 0.00 0.00 0.00", "Te -2.20 -0.81 -1.49", "Te 1.64 -0.86 2.07", "Te 0.02 2.73 0.84", "Te 1.53 -0.91 -2.33", "Te -1.96 -0.78 2.99", "Zn -1.20 3.64 -1.27", "Zn -4.04 0.41 -0.33", "Zn 1.60 -3.47 1.62", "Zn -2.20 -3.39 -1.06", "Zn 0.21 0.01 4.28", "Te 0.04 2.62 -3.54", "Zn 0.17 -0.02 -4.41", "Zn 2.53 3.58 0.56", "Zn 3.97 0.05 -2.20", "Te -0.90 -4.31 1.15", "Zn 4.06 0.07 2.14", "Zn 1.59 -3.51 -2.73"]}, "in_the_perfect_crystal": {"nearest_atoms": "4 Te at 2.76 Å", "ang_off_its_site": 0.0, "host_atoms_that_moved_over_0.3_bonds": 0, "Lowdin_charge_e": 1.36, "moment_added_to_the_cell_muB": 0.0, "relaxation_volume_from_the_cell's_pressure_ang3": 9.9, "atoms": ["Mg 0.00 0.00 0.00", "Te 1.30 -0.92 -2.25", "Te 1.30 -0.92 2.25", "Te -2.60 -0.92 0.00", "Te 0.00 2.76 0.00", "Zn 0.00 0.00 4.35", "Zn 0.00 0.00 -4.35", "Zn -1.26 3.56 -2.18", "Zn 2.52 3.56 0.00", "Zn -1.26 3.56 2.18", "Zn -3.78 0.00 -2.18", "Zn -3.78 0.00 2.18", "Zn 3.78 0.00 -2.18", "Zn 3.78 0.00 2.18", "Zn -2.52 -3.56 0.00", "Zn 1.26 -3.56 -2.18", "Zn 1.26 -3.56 2.18"]}}, "run_times": ["r²SCAN relaxation of the host alone in the dipole's cell, with a search for lower electronic states, in our DFT code (576 atoms): 56 s on one H100.", "a search of a defect's sites and shapes, with the learned potential PET-MAD, 2 runs (576 atoms): 192 to 294 s each on 16 vCPUs (AMD EPYC 9755).", "r²SCAN relaxation of the defect in the dipole's cell, with a search for lower electronic states, in our DFT code, 19 runs (576 atoms): 58 to 213 s each on one H100.", "relaxations with a learned potential, and not DFT, 7 runs (576 atoms): 4 to 7 s each on one shared H100.", "r²SCAN relaxation of the host after the guest has left, in the dipole's cell, with a search for lower electronic states, in our DFT code, 4 runs (576 atoms): 58 to 72 s each on one H100.", "HSE06 single point of the defect in the dipole's cell, with a search for lower electronic states, in our DFT code, 4 runs (576 atoms): 134 to 148 s each on one H100.", "HSE06 single point of the host alone in the dipole's cell, with a search for lower electronic states, in our DFT code (576 atoms): 124 s on one H100.", "r²SCAN relaxation of carriers that the clean core traps, in the dipole's cell, with a search for lower electronic states, in our DFT code, 8 runs (576 atoms): 65 to 171 s each on one H100.", "HSE06 single point of carriers that the clean core traps, in the dipole's cell, with a search for lower electronic states, in our DFT code (576 atoms): 128 s on one H100.", "dielectric-dependent r²SCAN hybrid single point of the defect in the dipole's cell, with a search for lower electronic states, in our DFT code (576 atoms): 205 s on one H100.", "dielectric-dependent r²SCAN hybrid single point of the host alone in the dipole's cell, with a search for lower electronic states, in our DFT code (576 atoms): 191 s on one H100.", "r²SCAN relaxation of the host alone in the perfect supercell, with a search for lower electronic states, in our DFT code (576 atoms): 49 s on one H100.", "r²SCAN relaxation of the defect in the perfect supercell, with a search for lower electronic states, in our DFT code, 4 runs (576 atoms): 56 to 74 s each on one H100.", "HSE06 single point of the defect in the perfect supercell, with a search for lower electronic states, in our DFT code (576 atoms): 136 s on one H100.", "HSE06 single point of the host alone in the perfect supercell, with a search for lower electronic states, in our DFT code (576 atoms): 127 s on one H100.", "dielectric-dependent r²SCAN hybrid single point of the defect in the perfect supercell, with a search for lower electronic states, in our DFT code (576 atoms): 193 s on one H100.", "dielectric-dependent r²SCAN hybrid single point of the host alone in the perfect supercell, with a search for lower electronic states, in our DFT code (576 atoms): 191 s on one H100."]}